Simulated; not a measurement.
{"formula": "CsVAt3", "space_group": "P6_3/mmc", "property": "electric field gradients and quadrupole couplings", "method": {"name": "r²SCAN+rVV10", "program": "dft", "known_error": "In our tests on 74 crystals, none a known magnet or with a U, 83 quadrupole couplings lay typically 10% from the measured ones, but small ones can be far off, and in four salts with nearly degenerate d orbitals Fe's Mössbauer splittings were mostly 1.6 to 3 times too large."}, "notes": ["The gradients are for atoms at rest. Vzz is the tensor's principal value of largest size. A coupling is the size of eQVzz/h, for the isotope's tabulated quadrupole moment Q (Stone, IAEA, INDC(NDS)-0833, 2021).", "Spin–orbit coupling is left out, which can move the gradients at and beside At. In our tests it moved some heavy elements' by next to nothing, and Bi's in Bi₂Se₃ by over half.", "We haven't compared a gradient at At with measurement, so the known error doesn't cover it.", "The gradients are those of the magnetic state, whose order, uneven filling of the orbitals or slight distortion can give a site a gradient or an asymmetry that the structure's symmetry forbids. Where it makes a site's atoms differ, the largest is given. An NQR line leaves out the hyperfine field of that order, which would split it.", "The remaining notes are on the crystal's structure and ground state.", "Nearly all the compounds of At from which the hull is built are copies of like elements' compounds, so a missing competing phase is likelier than usual.", "Spin–orbit coupling, left out unless a result names it, is strong in At. In our r²SCAN tests it raised four astatides' formation energies by 0.2 eV per At atom, lowered KAtF₄'s by as much, and narrowed the astatides' gaps by up to 0.9 eV.", "Without a U, the gap in r²SCAN+rVV10 of a compound with moments on an open d shell can be several times too narrow.", "With spin–orbit coupling a gap in r²SCAN+rVV10 is usually too narrow, so it needn't be nearer the real one than the gap without.", "r²SCAN+rVV10 can choose the wrong magnetic order, or give one to a crystal that really has none."], "caution": "The crystal's structure or ground state is in some doubt; see the notes after the results.", "values": {"sites": {"Cs": {"Vzz_1e21_V_per_m2": 2.69, "asymmetry": 0.0, "isotope": "133Cs", "quadrupole_coupling_size_MHz": 0.223, "highest_NQR_line_MHz": 0.048}, "V": {"Vzz_1e21_V_per_m2": -0.167, "asymmetry": 0.05, "Vzz_axis": "along c", "isotope": "51V", "quadrupole_coupling_size_MHz": 0.211, "highest_NQR_line_MHz": 0.045}, "At": {"Vzz_1e21_V_per_m2": -43.0, "asymmetry": 0.74}}}, "structure": {"cell": {"a": 8.302, "c": 6.888}, "sites": [["Cs", "2c", "1/3", "2/3", 0.25], ["V", "2a", 0, 0, 0], ["At", "6h", 0.8343, 0.6686, 0.25]], "relaxed_in": "r²SCAN+rVV10", "starting_structure": "a guess, made by putting other elements into another crystal's structure, with its cell estimated from like compounds, by learned potentials and a fit to DFT's volumes"}, "ground_state": {"method": "r²SCAN+rVV10", "program": "dft", "energy_above_hull_meV_per_atom": 0, "magnetic_order": "antiferromagnetic"}, "notes_on_the_results": {"notes": ["Among the atoms of V, Vzz lies along 2 different directions.", "By Löwdin's projections, V's d orbitals hold 3.80 electrons, and dxy + dx²−y² − (dxz + dyz)/2 − dz² is −0.02, with z along the axis of Vzz. These counts move charge from anions to cations, so they compare only between sites with like neighbours, and to about 0.03 electron. A positive imbalance makes Vzz more positive, but uneven p orbitals, which aren't counted, often outweigh it.", "The remaining notes are on the crystal's structure and ground state.", "The ground state's band edges weren't searched for again with spin–orbit coupling, so its gap with that may be too wide."]}, "run_times": {"this_property": ["r²SCAN+rVV10 single point with electric field gradients (20 atoms, 48 k-points, spin-polarised): 86 s on 16 vCPUs (Intel Xeon).", "r²SCAN+rVV10 single point (20 atoms, 48 k-points, spin-polarised): 82 s on 16 vCPUs (Intel Xeon).", "Together these used 45 vCPU-minutes."]}}